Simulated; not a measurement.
{"formula": "Ni2Ir", "space_group": "I4/mmm", "property": "electric field gradients and quadrupole couplings", "method": {"name": "r²SCAN", "program": "our DFT code", "known_error": "These runs use our DFT code's usual PAW data, as the ground state did."}, "notes": ["The gradients are for atoms at rest. Vzz is the tensor's principal value of largest size. A coupling is the size of eQVzz/h, for the isotope's tabulated quadrupole moment Q (Stone, IAEA, INDC(NDS)-0833, 2021).", "Spin–orbit coupling is left out, which can move the gradients at and beside Ir. In our tests it moved some heavy elements' by next to nothing, and Bi's in Bi₂Se₃ by over half.", "The gradients are those of the magnetic state, whose order, uneven filling of the orbitals or slight distortion can give a site a gradient or an asymmetry that the structure's symmetry forbids. Where it makes a site's atoms differ, the largest is given. An NQR line leaves out the hyperfine field of that order, which would split it.", "The remaining notes are on the crystal's structure and ground state.", "r²SCAN can give a metal moments that are too large, or that the real one lacks, and can choose the wrong order."], "caution": "Some of these results are doubtful; see the notes after them.", "structure": {"cell": {"a": 2.609, "c": 10.603}, "sites": [["Ni", "4e", 0, 0, 0.3297], ["Ir", "2a", 0, 0, 0]], "relaxed_in": "r²SCAN", "starting_structure": "a calculated one from the Alexandria database"}, "values": {"sites": {"Ni": {"Vzz_1e21_V_per_m2": -2.22, "asymmetry": 0.0, "isotope": "61Ni", "quadrupole_coupling_size_MHz": 8.71, "highest_NQR_line_MHz": 4.36}, "Ir": {"Vzz_1e21_V_per_m2": 3.52, "asymmetry": 0.0, "Vzz_axis": "along c", "isotope": "191Ir", "quadrupole_coupling_size_MHz": 69.4, "highest_NQR_line_MHz": 34.7}}}, "ground_state": {"method": "r²SCAN", "program": "our DFT code", "energy_above_hull_meV_per_atom": 73, "magnetic_order": "ferromagnetic"}, "notes_on_the_results": {"notes": ["By Löwdin's projections in our DFT code, Ir's d orbitals hold 8.01 electrons, and dxy + dx²−y² − (dxz + dyz)/2 − dz² is −0.14, with z along the axis of Vzz. These counts move charge from anions to cations, so they compare only between sites with like neighbours, and to about 0.03 electron. A positive imbalance makes Vzz more positive, but uneven p orbitals, which aren't counted, often outweigh it.", "The gradient at Ir is less sure than the known error says.", "The gradient at Ni is less sure than the known error says. In our repeats of gradients over 0.3 × 10²¹ V/m² that passed our other checks, our DFT code's and VASP's sizes differed by over a quarter at 17 of 48 sites of Ni, against 4% of the sites of most other elements.", "At Ni, a coarser mesh of k-points may change the gradient by up to a quarter, or by 0.04 × 10²¹ V/m² where it is small.", "The remaining notes are on the crystal's structure and ground state.", "Another structure of this formula, one from Alexandria in space group Cmcm, lies 26 meV per atom below the crystal."]}, "run_times": {"this_property": ["Our DFT code, r²SCAN single point with electric field gradients (3 atoms, 30,375 k-points, spin-polarised): 96 s on 16 vCPUs (Intel Xeon).", "Our DFT code, r²SCAN single point with electric field gradients on a coarser k-mesh as a check (3 atoms, 11,979 k-points, spin-polarised): 2.3 min on 4 vCPUs (Intel Xeon).", "Our DFT code, r²SCAN single point (3 atoms, 6,400 k-points, spin-polarised): 81 s on 4 vCPUs (AMD EPYC).", "Together these used 40 vCPU-minutes."]}}